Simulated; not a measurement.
{"formula": "Na4CaP2", "space_group": "R-3m", "property": "band gap", "method": {"name": "HSE06, without phonons or spin–orbit coupling, but for the values that name the coupling", "program": "dft", "known_error": "In our tests on 150 semiconductors to which it gave 1 to 4 eV, HSE06 missed the measured gap by 0.3 eV on average, and was up to about 1 eV too narrow in ionic ones."}, "notes": ["HSE06's band edges were sought on its k-mesh, at points where the ground state's bands lie at or near their edges, and where its own levels pointed to a narrower gap. So a place that symmetry doesn't fix is usually taken from those bands, and is only rough.", "Coordinates of k are in the reciprocal axes of the conventional cell."], "structure": {"cell": {"a": 4.788, "c": 23.724}, "sites": [["Na", "6c", 0, 0, 0.1375], ["Na", "6c", 0, 0, 0.3995], ["Ca", "3a", 0, 0, 0], ["P", "6c", 0, 0, 0.2615]], "relaxed_in": "r²SCAN", "starting_structure": "a calculated one from the Open Quantum Materials Database"}, "values": {"band_gap_eV": 1.59, "gap_type": "indirect, but nearly direct", "valence_top_at": "near k = (0.06, 0.06, 0)", "conduction_bottom_at": "Γ", "least_direct_gap_eV": 1.62, "least_direct_gap_at": "Γ", "band_gap_with_spin_orbit_eV": 1.58}, "ground_state": {"method": "r²SCAN", "program": "dft", "energy_above_hull_meV_per_atom": 68, "band_gap_eV": 1.5, "magnetic_order": "none"}, "notes_on_the_results": {"notes": ["At their nearest, the two edges' k-points lie 0.15 Å⁻¹ apart.", "The gap with spin–orbit coupling is HSE06's, less the 0.01 eV that the coupling takes from the gap in r²SCAN on this structure."]}, "run_times": {"this_property": ["HSE06 single point with band energies (7 atoms, 108 k-points, bands at 2 k-points): 8 s on 16 vCPUs (AMD EPYC).", "r²SCAN+SOC single point with band energies (7 atoms, 64 k-points, with a search for the band edges over many further k-points): 7 s on 16 vCPUs (Intel Xeon).", "Together these used 4.0 vCPU-minutes.", "Of these, the runs added for a study of the band edges with spin–orbit coupling (methods run: r²SCAN+SOC) used 1.9 vCPU-minutes.", "A calculation may also rest on runs that weren't added for it."]}}